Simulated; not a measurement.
{"formula": "Mg8Pd", "space_group": "I4/mmm", "property": "relaxed structure and formation energy", "method": {"name": "r²SCAN", "program": "dft", "known_error": "On alloys and other crystals with few anions or none in our tests, it missed measured formation enthalpies by 0.05 eV per atom and volumes by 1.5% on average. Its competing phases and elements may have used any of our builds. Put on one zero, their energies agreed within 0.13 meV per atom in nine of ten, but about one magnetic run in fifty ended in another state."}, "notes": ["The hull is built from a list of measured and predicted phases of these elements, in the same method. Most of those were relaxed by a learned potential and then loosely by DFT, which in a few left the potential's cell as it was.", "In our tests the cohesive energies of 22 transition metals missed by 0.4 eV per atom on average, and a compound carries its elements' errors in proportion.", "The states at the Fermi level are averaged over about 0.1 eV.", "A label such as Mg1 counts that element's sites, in the structure's order.", "The formation energy is relative to hcp Mg and fcc Pd (ferromagnetic in r²SCAN, unlike the real metal; the moments lower that metal by about 10 meV per Pd atom).", "Our list of phases has no other structure of this formula, so none was compared."], "caution": "Some of these results are doubtful; see the notes after them.", "values": {"formation_energy_eV_per_atom": -0.145, "energy_above_hull_meV_per_atom": 47, "cohesive_energy_eV_per_atom": 2.12, "band_gap_eV": 0.0, "states_at_fermi_level_per_eV_per_atom": 0.3, "unenhanced_sommerfeld_coefficient_mJ_per_K2_per_mol_of_atoms": 0.7, "density_g_per_cm3": 2.7, "volume_Å3_per_atom": 20.58, "magnetic_order": "none", "dimensions_of_bonding": 3, "is_polar": false, "nearest_neighbours_Å": {"Mg–Pd": 2.82, "Mg–Mg": 2.99}, "neighbours": {"Mg1": "2 Pd at 2.82 Å and 12 Mg at 2.99 to 3.59 Å", "Mg2": "13 Mg (8 at 2.99 to 3.00 and 5 at 3.45 to 3.59 Å) and 1 Pd at 3.43 Å", "Pd": "8 Mg at 2.82 Å [cube]"}, "shortest_distances_of_other_pairs_Å": {"Pd–Pd": 3.48}, "lowest_mixture_of_other_formulas": [{"formula": "Mg26Pd7", "space_group": "Fm-3", "share_of_atoms": 0.524, "formation_energy_eV_per_atom": -0.366, "structure_is_by_analogy": true}, {"formula": "Mg", "share_of_atoms": 0.476}], "energy_above_that_mixture_meV_per_atom": 47}, "structure": {"cell": {"a": 10.309, "c": 3.485}, "sites": [["Mg", "8h", 0.3483, 0.3483, 0], ["Mg", "8i", 0.3328, 0, 0], ["Pd", "2a", 0, 0, 0]], "relaxed_in": "r²SCAN", "before_relaxation": {"source": "a calculated one from the Alexandria database", "space_group": "I4/mmm", "cell": {"a": 9.135, "c": 4.5}, "sites": [["Mg", "8h", 0.3412, 0.3412, 0], ["Mg", "8i", 0.3217, 0, 0], ["Pd", "2a", 0, 0, 0]]}}, "notes_on_the_results": {"notes": ["DFT reaches this structure both by itself and after a learned potential has taken the relaxation's first steps. No distortion of lower symmetry was looked for, except any that an order of spins or orbitals brings, so the crystal may be unstable against one.", "The crystal's relaxation moved far from the starting structure.", "No moments survive from a start with parallel spins.", "Its electrons could fill whole bands, but these overlap the next by at least 1.99 eV."]}, "run_times": {"relaxation_and_ground_state": ["The learned potential PET-MAD, first guess at the structure, which DFT may not use (9 atoms): 12 s on 4 vCPUs (AMD EPYC).", "r²SCAN single point, 5 runs (9 atoms): from 4 s (160 k-points, light settings) to 15 s (160 k-points, spin-polarised, light settings) on 4 vCPUs, summing to 51 s.", "r²SCAN relaxation, 4 runs (9 atoms): from 5 s (81 k-points, 2 steps) to 39 s (320 k-points, 15 steps) on 4 vCPUs, summing to 77 s.", "r²SCAN single point with band energies (9 atoms, 375 k-points, bands at 134 k-points): 14 s on 4 vCPUs (AMD EPYC 9R45).", "Together these used 10 vCPU-minutes."]}}